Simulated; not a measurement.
{"formula": "CoRhGe2", "space_group": "Pmc2_1", "property": "relaxed structure and formation energy", "method": {"name": "r²SCAN", "program": "dft", "known_error": "On magnetic metals in our tests, it missed measured formation enthalpies by 0.08 eV per atom and volumes by 2% on average. Its competing phases and elements may have used any of our builds. Put on one zero, their energies agreed within 0.13 meV per atom in nine of ten, but about one magnetic run in fifty ended in another state."}, "notes": ["A learned potential took the relaxation's first steps, and DFT finished it. No distortion of lower symmetry was looked for, except any that an order of spins or orbitals brings, so the crystal may be unstable against one.", "The hull is built from a list of measured and predicted phases of these elements, in the same method. Most of those were relaxed by a learned potential and then loosely by DFT, which in a few left the potential's cell as it was.", "In our tests the cohesive energies of 22 transition metals missed by 0.4 eV per atom on average, and a compound carries its elements' errors in proportion.", "The states at the Fermi level are averaged over about 0.1 eV.", "A label such as Ge1 counts that element's sites, in the structure's order.", "The formation energy is relative to ferromagnetic fcc Co (lower in r²SCAN than its usual form), fcc Rh and diamond Ge.", "Our list of phases has no other structure of this formula, so none was compared.", "r²SCAN puts the magnetic metals Cr, Fe and Co too low in energy beside many of their compounds, so one that has been made can seem unstable, most of all where that element is among its competing phases. In our tests, the formation energies of CoSb, Co₂P, Zr₂Co, HfCo₂, FeGe, FeSi and Cr₃Si lay about 0.1 to 0.2 eV per atom above measured ones, but those of Pt's alloys with Cr or Fe (CrPt₃, FePt, FePt₃ and Fe₃Pt) lay about as far below.", "r²SCAN can give a metal moments that are too large, or that the real one lacks, and can choose the wrong order."], "structure": {"cell": {"a": 3.159, "b": 6.344, "c": 5.602}, "sites": [["Co", "2a", 0, 0.0449, 0], ["Rh", "2b", 0.5, 0.4452, 0.0042], ["Ge", "2a", 0, 0.3009, 0.3118], ["Ge", "2b", 0.5, 0.1759, 0.6971]], "relaxed_in": "r²SCAN", "before_relaxation": {"source": "a calculated one from the Open Quantum Materials Database", "space_group": "Pmc2_1", "cell": {"a": 3.256, "b": 6.296, "c": 5.605}, "sites": [["Co", "2a", 0, 0.045, 0], ["Rh", "2b", 0.5, 0.4451, 0.0087], ["Ge", "2a", 0, 0.3015, 0.3134], ["Ge", "2b", 0.5, 0.1667, 0.7004]]}}, "values": {"formation_energy_eV_per_atom": -0.307, "energy_above_hull_meV_per_atom": 25, "cohesive_energy_eV_per_atom": 4.79, "band_gap_eV": 0.0, "states_at_fermi_level_per_eV_per_atom": 0.24, "unenhanced_sommerfeld_coefficient_mJ_per_K2_per_mol_of_atoms": 0.57, "density_g_per_cm3": 9.08, "volume_Å3_per_atom": 14.04, "magnetic_order": "antiferromagnetic", "kind_of_order_is_decided_in_this_method": true, "net_moment_μB_per_formula_unit": 0.0, "dimensions_of_bonding": 3, "is_polar": true, "nearest_neighbours_Å": {"Co–Ge": 2.38, "Rh–Ge": 2.42}, "neighbours": {"Co": "6 Ge at 2.38 to 2.46 Å, 2 Co at 2.86 Å and 2 Rh at 2.99 Å", "Rh": "6 Ge at 2.42 to 2.64 Å, 2 Rh at 2.89 Å and 2 Co at 2.99 Å", "Ge1": "2 Co at 2.39 and 2.43 Å, 4 Rh (2 at 2.50 and 2 at 2.51 Å) and 2 Ge at 2.79 Å", "Ge2": "4 Co (2 at 2.38 and 2 at 2.46 Å), 2 Rh at 2.42 and 2.64 Å and 2 Ge at 2.79 Å"}, "lowest_mixture_of_other_formulas": [{"formula": "CoGe", "space_group": "Pnma", "share_of_atoms": 0.5, "formation_energy_eV_per_atom": -0.104, "structure_is_by_analogy": true}, {"formula": "RhGe", "space_group": "Pnma", "share_of_atoms": 0.5, "formation_energy_eV_per_atom": -0.558, "structure_is_from": "the Materials Project"}], "energy_above_that_mixture_meV_per_atom": 25}, "notes_on_the_results": {"notes": ["The relaxed crystal is itself among the listed phases, one from OQMD.", "It has no gap, as the valence and conduction bands overlap, by at least 0.22 eV."]}, "run_times": {"relaxation_and_ground_state": ["The learned potential PET-OMat, first guess at the structure, which DFT may not use (8 atoms): 11 s on 4 vCPUs (AMD EPYC).", "r²SCAN single point, 7 runs (8 atoms): from 15 s (400 k-points, light settings) to 35 s (480 k-points, spin-polarised, light settings) on 4 vCPUs (AMD EPYC), summing to 3.2 min.", "r²SCAN single point, 21 runs (spin-polarised): from 12 s (8 atoms, 400 k-points, light settings) to 59 s (16 atoms, 240 k-points, light settings) on 16 vCPUs, summing to 8.7 min.", "r²SCAN relaxation, 4 runs (spin-polarised): from 23 s (8 atoms, 320 k-points, 7 steps) to 4.2 min (16 atoms, 192 k-points, 8 steps) on 16 vCPUs (AMD EPYC), summing to 8.6 min.", "r²SCAN single point with band energies, 3 runs (16 atoms, 396 k-points, spin-polarised): from 30 s (bands at 20 k-points) to 72 s (bands at 202 k-points) on 16 vCPUs (AMD EPYC), summing to 2.2 min.", "Together these used 5.4 vCPU-hours."]}}